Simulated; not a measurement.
{"formula": "LaNbO4", "space_group": "I4_1/a", "property": "point defect", "of": {"defect": "N on O's site"}, "method": {"name": "HSE06 supercell at one k-point, with the atoms held where r²SCAN left them after a search in PBEsol, and corrected for its size", "program": "VASP 6.6.1, with our DFT code for the band gap and the permittivities, and pydefect 0.10.1 for the correction", "known_error": "Only two deep acceptors' levels were checked, which were 0.06 and 0.13 eV deeper than measured."}, "notes": ["Charges from +3 to −1 were calculated, in a supercell of 60 atoms whose images lie 10.3 Å apart. There, at one mean-value k-point, away from Γ, VASP relaxed 14 defect structures with PBEsol, and then, with r²SCAN, the best at each charge that the defect held. A relaxation stops, often at its first step in the second functional, once it is predicted to gain under 4 meV more in the first or 8 meV in the second, and that gain is counted. One that runs out of steps may have up to 50 meV left. The size correction (after Kumagai and Oba) uses a static permittivity of 13.6 to 18.4 by axis.", "In such a compound of Nb, HSE06's gap may be too wide as well as too narrow, and the levels' depths err with it.", "The remaining notes are on the crystal's structure and ground state.", "In a wide-gap oxide of Ti, V, Nb, Ta, Mo or W, the gap in r²SCAN is typically 0 to 15% below the measured edge of absorption, by our tests."], "caution": "Some of these results are doubtful; see the notes after them.", "values": {"host_band_gap_eV": 5.78, "stable_charges": [3, 2, 1, -1], "further_charges_may_be_stable": true, "transition_levels": [{"charges": "+3/+2", "above_valence_band_eV": 1.55, "below_conduction_band_eV": 4.23}, {"charges": "+2/+1", "above_valence_band_eV": 2.0, "below_conduction_band_eV": 3.78}, {"charges": "+1/-1", "above_valence_band_eV": 2.11, "below_conduction_band_eV": 3.67}]}, "structure": {"origin_choice": 2, "cell": {"a": 5.406, "c": 11.625}, "sites": [["La", "4a", 0, 0.25, 0.125], ["Nb", "4b", 0, 0.25, 0.625], ["O", "16f", 0.1609, 0.0067, 0.7109]], "relaxed_in": "r²SCAN", "starting_structure": "a calculated one from the Materials Project"}, "ground_state": {"method": "r²SCAN", "program": "our DFT code", "energy_above_hull_meV_per_atom": 0, "magnetic_order": "none"}, "notes_on_the_results": {"notes": ["VASP then ran HSE06 on five of the defect's structures and on the perfect cell, with the atoms held. Those are the states that were stable in r²SCAN or might become so, and the hybrid hasn't tested any other charge. The valence-band top is the perfect cell's highest level, moved by r²SCAN's step from its k-point to the true top, and the gap of 5.8 eV is HSE06's by our DFT code.", "As the Fermi level rises through the gap, the defect's charge goes from +3 to +2, then +1, then −1. (+3/+2) lies 1.55 eV above the valence-band top and 4.23 eV below the conduction-band bottom. (+2/+1) lies 2.00 eV above the valence-band top and 3.78 eV below the conduction-band bottom. (+1/−1) lies 2.11 eV above the valence-band top and 3.67 eV below the conduction-band bottom. It takes more than one electron at once, but there the charge 0 lies 0.02 eV higher, so near that a negative U isn't shown.", "Counting from the valence-band top, the study from r²SCAN's energies, in the same gap, has (+3/+2) at 1.34 eV; (+2/0) at 1.91 eV; (0/−1) at 2.11 eV.", "At a charge of −1, it has 2 Nb at 1.88 to 2.50 Å and 2 La at 2.50 Å, where O had 1 Nb at 1.87 Å and 2 La at 2.51 Å. At a charge of +1, it has 1 O at 1.46 Å, 1 Nb at 2.01 Å and 2 La at 2.56 to 2.59 Å, where O had 1 Nb at 1.87 Å and 2 La at 2.51 Å, and lies 0.4 Å off the site, and one O atom has moved 1.1 Å towards the defect's site. At a charge of +2, with one unpaired electron and 85% of the atoms' spin on one N and one O, it has 1 O at 1.33 Å and 1 La at 2.54 Å, where O had 1 Nb at 1.87 Å and 2 La at 2.51 Å (of which 1 La is now 2.76 Å away and 1 Nb is now 2.09 Å away), and lies 0.4 Å off the site, and one O atom has moved 1.2 Å towards the defect's site. At a charge of +3, it has 2 O at 1.38 to 1.48 Å and 1 La at 2.52 Å, where O had 1 Nb at 1.87 Å and 2 La at 2.51 Å (of which 1 La is now 3.48 Å away and 1 Nb is now 2.09 Å away), and lies 1.0 Å off the site, and one O atom has moved 1.5 Å towards the defect's site.", "No charge more positive than +3 was calculated, though it may reach one, so a level may be missing. Only the nearest neighbours are listed, so longer bonds may be left out."]}, "run_times": {"this_property": ["Our DFT code, r²SCAN single point (12 atoms, 75 k-points): 7 s on 4 vCPUs (AMD EPYC).", "Our DFT code, HSE06 single point with band energies (12 atoms, 32 k-points, bands at 4 k-points): 38 s on 16 vCPUs (AMD EPYC).", "Our DFT code, r²SCAN single point with band energies (12 atoms, 128 k-points, bands at 4 k-points): 9 s on 4 vCPUs (AMD EPYC).", "Our DFT code, r²SCAN DFPT Γ-point phonons, permittivity and Born charges with their ground state (12 atoms, 75 k-points, further k-points of its own for the field's response): 29 s on 16 vCPUs (AMD EPYC).", "pydefect, finite-size charge corrections, 19 runs: 2 to 5 s each on 4 vCPUs (AMD EPYC), summing to 49 s.", "Its runs, timed or not, include those on the perfect crystal, and the semilocal search for the defect's structures."]}}